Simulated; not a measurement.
{"formula": "Li8NbO6", "space_group": "P-1", "property": "shifts of the vibrations at Γ with pressure", "method": {"name": "harmonic modes at Γ, from force constants by displacements in r²SCAN, in cells with 2% less and more volume, with the shape and atoms relaxed, in the same magnetic order", "program": "The DFT code, with our own scripts for the modes and their slopes", "known_error": "We haven't tested a magnet's slopes against measurement, but in 14 insulators without moments, half of 62 measured slopes, all under 10 cm⁻¹ per GPa, were met within 0.4."}, "notes": ["A Grüneisen parameter is −d ln ν/d ln V, and a slope is that times the frequency over the bulk modulus, both at zero pressure and 0 K.", "Polar modes are taken at their transverse frequencies.", "In our tests, two codes' Grüneisen parameters differed by up to 0.15 for lines above 170 cm⁻¹, and mostly by up to 0.4 for those from 90 to 150, and none under 90 was compared.", "The cell's angles change too, so the axes' changes needn't add up to the volume's.", "The remaining notes are on the crystal's structure and ground state.", "r²SCAN can choose the wrong magnetic order, or give one to a crystal that really has none."], "caution": "The crystal's structure or ground state is in some doubt; see the notes after the results.", "values": {"highest_mode_slope_cm-1_per_GPa": 6.5, "highest_mode_gruneisen_parameter": 1.0, "least_gruneisen_parameter_of_modes_from_50_cm-1": 0.38, "modes": [{"frequency_cm-1": 188, "symmetry": "Ag", "allowed_in": "Raman", "gruneisen_parameter": 4.16, "slope_cm-1_per_GPa": 7.5, "kinetic_energy_and_motion": "Li 75%, O 25%"}, {"frequency_cm-1": 193, "symmetry": "Au", "allowed_in": "infrared", "gruneisen_parameter": 2.97, "slope_cm-1_per_GPa": 5.5, "kinetic_energy_and_motion": "Li 50%, O 36%"}, {"frequency_cm-1": 201, "symmetry": "Ag", "allowed_in": "Raman", "gruneisen_parameter": 1.35, "slope_cm-1_per_GPa": 2.6, "kinetic_energy_and_motion": "O 66%, Li 34%"}, {"frequency_cm-1": 219, "symmetry": "Ag", "allowed_in": "Raman", "gruneisen_parameter": 0.79, "slope_cm-1_per_GPa": 1.7, "kinetic_energy_and_motion": "O 58%, Li 42%"}, {"frequency_cm-1": 221, "symmetry": "Au", "allowed_in": "infrared", "gruneisen_parameter": 2.02, "slope_cm-1_per_GPa": 4.3, "kinetic_energy_and_motion": "Li 49%, O 26%, Nb 25%"}, {"frequency_cm-1": 247, "symmetry": "Au", "allowed_in": "infrared", "gruneisen_parameter": 1.53, "slope_cm-1_per_GPa": 3.6, "kinetic_energy_and_motion": "Li 41%, O 39%, Nb 20%"}, {"frequency_cm-1": 263, "symmetry": "Au", "allowed_in": "infrared", "gruneisen_parameter": 1.16, "slope_cm-1_per_GPa": 2.9, "kinetic_energy_and_motion": "Li 60%, Nb 21%, O 19%"}, {"frequency_cm-1": 265, "symmetry": "Ag", "allowed_in": "Raman", "gruneisen_parameter": 1.15, "slope_cm-1_per_GPa": 2.9, "kinetic_energy_and_motion": "Li 54%, O 46%"}, {"frequency_cm-1": 266, "symmetry": "Au", "allowed_in": "infrared", "gruneisen_parameter": 1.56, "slope_cm-1_per_GPa": 4.0, "kinetic_energy_and_motion": "Li 51%, Nb 34%"}, {"frequency_cm-1": 301, "symmetry": "Ag", "allowed_in": "Raman", "gruneisen_parameter": 1.24, "slope_cm-1_per_GPa": 3.6, "kinetic_energy_and_motion": "Li 56%, O 44%; stretches Li–O"}, {"frequency_cm-1": 310, "symmetry": "Au", "allowed_in": "infrared", "gruneisen_parameter": 1.23, "slope_cm-1_per_GPa": 3.6, "kinetic_energy_and_motion": "O 69%, Li 16%"}, {"frequency_cm-1": 317, "symmetry": "Au", "allowed_in": "infrared", "gruneisen_parameter": 1.22, "slope_cm-1_per_GPa": 3.7, "kinetic_energy_and_motion": "O 59%, Li 34%"}, {"frequency_cm-1": 329, "symmetry": "Au", "allowed_in": "infrared", "gruneisen_parameter": 1.13, "slope_cm-1_per_GPa": 3.5, "kinetic_energy_and_motion": "O 60%, Li 26%"}, {"frequency_cm-1": 356, "symmetry": "Ag", "allowed_in": "Raman", "gruneisen_parameter": 1.09, "slope_cm-1_per_GPa": 3.7, "kinetic_energy_and_motion": "O 65%, Li 35%"}, {"frequency_cm-1": 369, "symmetry": "Au", "allowed_in": "infrared", "gruneisen_parameter": 0.38, "slope_cm-1_per_GPa": 1.4, "kinetic_energy_and_motion": "O 55%, Li 43%"}, {"frequency_cm-1": 382, "symmetry": "Ag", "allowed_in": "Raman", "gruneisen_parameter": 1.76, "slope_cm-1_per_GPa": 6.4, "kinetic_energy_and_motion": "Li 72%, O 28%"}, {"frequency_cm-1": 387, "symmetry": "Au", "allowed_in": "infrared", "gruneisen_parameter": 1.94, "slope_cm-1_per_GPa": 7.2, "kinetic_energy_and_motion": "Li 80%; stretches Li–O"}, {"frequency_cm-1": 394, "symmetry": "Ag", "allowed_in": "Raman", "gruneisen_parameter": 1.33, "slope_cm-1_per_GPa": 5.0, "kinetic_energy_and_motion": "Li 58%, O 42%"}, {"frequency_cm-1": 401, "symmetry": "Ag", "allowed_in": "Raman", "gruneisen_parameter": 1.07, "slope_cm-1_per_GPa": 4.1, "kinetic_energy_and_motion": "O 68%, Li 32%"}, {"frequency_cm-1": 408, "symmetry": "Au", "allowed_in": "infrared", "gruneisen_parameter": 1.57, "slope_cm-1_per_GPa": 6.1, "kinetic_energy_and_motion": "Li 81%; stretches Li–O"}, {"frequency_cm-1": 417, "symmetry": "Ag", "allowed_in": "Raman", "gruneisen_parameter": 1.12, "slope_cm-1_per_GPa": 4.5, "kinetic_energy_and_motion": "O 74%, Li 26%"}, {"frequency_cm-1": 424, "symmetry": "Ag", "allowed_in": "Raman", "gruneisen_parameter": 0.83, "slope_cm-1_per_GPa": 3.4, "kinetic_energy_and_motion": "Li 55%, O 45%"}, {"frequency_cm-1": 450, "symmetry": "Au", "allowed_in": "infrared", "gruneisen_parameter": 1.55, "slope_cm-1_per_GPa": 6.7, "kinetic_energy_and_motion": "O 59%, Li 40%; stretches Li–O"}, {"frequency_cm-1": 455, "symmetry": "Ag", "allowed_in": "Raman", "gruneisen_parameter": 1.34, "slope_cm-1_per_GPa": 5.8, "kinetic_energy_and_motion": "Li 57%, O 43%"}, {"frequency_cm-1": 460, "symmetry": "Au", "allowed_in": "infrared", "gruneisen_parameter": 0.94, "slope_cm-1_per_GPa": 4.1, "kinetic_energy_and_motion": "O 59%, Li 41%"}, {"frequency_cm-1": 463, "symmetry": "Au", "allowed_in": "infrared", "gruneisen_parameter": 1.2, "slope_cm-1_per_GPa": 5.3, "kinetic_energy_and_motion": "O 58%, Li 41%; stretches Li–O"}, {"frequency_cm-1": 471, "symmetry": "Ag", "allowed_in": "Raman", "gruneisen_parameter": 1.44, "slope_cm-1_per_GPa": 6.5, "kinetic_energy_and_motion": "Li 63%, O 37%; stretches Li–O"}, {"frequency_cm-1": 490, "symmetry": "Ag", "allowed_in": "Raman", "gruneisen_parameter": 1.22, "slope_cm-1_per_GPa": 5.7, "kinetic_energy_and_motion": "O 58%, Li 42%"}, {"frequency_cm-1": 506, "symmetry": "Au", "allowed_in": "infrared", "gruneisen_parameter": 1.47, "slope_cm-1_per_GPa": 7.1, "kinetic_energy_and_motion": "Li 55%, O 44%; stretches Li–O"}, {"frequency_cm-1": 533, "symmetry": "Ag", "allowed_in": "Raman", "gruneisen_parameter": 1.14, "slope_cm-1_per_GPa": 5.8, "kinetic_energy_and_motion": "Li 71%, O 29%; stretches Li–O"}, {"frequency_cm-1": 538, "symmetry": "Au", "allowed_in": "infrared", "gruneisen_parameter": 1.6, "slope_cm-1_per_GPa": 8.2, "kinetic_energy_and_motion": "O 51%, Li 48%; stretches Li–O"}, {"frequency_cm-1": 544, "symmetry": "Au", "allowed_in": "infrared", "gruneisen_parameter": 1.76, "slope_cm-1_per_GPa": 9.1, "kinetic_energy_and_motion": "O 52%, Li 47%; stretches Li–O"}, {"frequency_cm-1": 545, "symmetry": "Ag", "allowed_in": "Raman", "gruneisen_parameter": 0.95, "slope_cm-1_per_GPa": 4.9, "kinetic_energy_and_motion": "Li 78%, O 22%"}, {"frequency_cm-1": 553, "symmetry": "Ag", "allowed_in": "Raman", "gruneisen_parameter": 1.0, "slope_cm-1_per_GPa": 5.3, "kinetic_energy_and_motion": "Li 54%, O 46%"}, {"frequency_cm-1": 574, "symmetry": "Au", "allowed_in": "infrared", "gruneisen_parameter": 0.79, "slope_cm-1_per_GPa": 4.3, "kinetic_energy_and_motion": "Li 59%, O 34%"}, {"frequency_cm-1": 614, "symmetry": "Ag", "allowed_in": "Raman", "gruneisen_parameter": 1.25, "slope_cm-1_per_GPa": 7.3, "kinetic_energy_and_motion": "Li 96%; stretches Li–O"}, {"frequency_cm-1": 617, "symmetry": "Au", "allowed_in": "infrared", "gruneisen_parameter": 1.32, "slope_cm-1_per_GPa": 7.8, "kinetic_energy_and_motion": "Li 91%; stretches Li–O"}, {"frequency_cm-1": 623, "symmetry": "Ag", "allowed_in": "Raman", "gruneisen_parameter": 1.31, "slope_cm-1_per_GPa": 7.8, "kinetic_energy_and_motion": "Li 97%; stretches Li–O"}, {"frequency_cm-1": 630, "symmetry": "Au", "allowed_in": "infrared", "gruneisen_parameter": 1.22, "slope_cm-1_per_GPa": 7.3, "kinetic_energy_and_motion": "Li 93%; stretches Li–O"}, {"frequency_cm-1": 636, "symmetry": "Au", "allowed_in": "infrared", "gruneisen_parameter": 1.34, "slope_cm-1_per_GPa": 8.1, "kinetic_energy_and_motion": "Li 86%; stretches Li–O"}, {"frequency_cm-1": 653, "symmetry": "Ag", "allowed_in": "Raman", "gruneisen_parameter": 1.39, "slope_cm-1_per_GPa": 8.7, "kinetic_energy_and_motion": "Li 90%; stretches Li–O"}, {"frequency_cm-1": 687, "symmetry": "Ag", "allowed_in": "Raman", "gruneisen_parameter": 1.0, "slope_cm-1_per_GPa": 6.5, "kinetic_energy_and_motion": "O 87%"}], "bulk_modulus_GPa": 105, "percent_change_of_axes_for_1_percent_of_volume": {"a": 0.31, "b": 0.34, "c": 0.29}}, "structure": {"cell": {"a": 5.331, "b": 5.453, "c": 5.923, "alpha": 91.2, "beta": 115.75, "gamma": 119.01}, "sites": [["Li", "2i", 0.1286, 0.2356, 0.6372], ["Li", "2i", 0.2632, 0.4962, 0.3672], ["Li", "2i", 0.2994, 0.6317, 0.9748], ["Li", "2i", 0.4115, 0.8973, 0.646], ["Nb", "1a", 0, 0, 0], ["O", "2i", 0.1297, 0.9055, 0.7539], ["O", "2i", 0.1565, 0.7626, 0.2436], ["O", "2i", 0.4812, 0.391, 0.2404]], "relaxed_in": "r²SCAN", "starting_structure": "a calculated one from the Open Quantum Materials Database"}, "ground_state": {"method": "r²SCAN", "program": "dft", "energy_above_hull_meV_per_atom": 57, "magnetic_order": "antiferromagnetic"}, "notes_on_the_results": {"notes": ["A separate calculation of its harmonic spectrum, by frozen waves, found no imaginary mode at its own wavevectors.", "The remaining notes are on the crystal's structure and ground state.", "The crystal's relaxation began in space group R-3 with 15 atoms in the primitive cell, and didn't keep that symmetry.", "Without a U, the gap in r²SCAN of a compound with moments on an open d shell can be several times too narrow."]}, "run_times": {"this_property": ["r²SCAN relaxation in a fixed cell, 9 runs (30 atoms, 144 k-points, spin-polarised): from 24 s (2 steps) to 75 s (6 steps) on 16 vCPUs (AMD EPYC), summing to 8.1 min.", "r²SCAN finite-difference Γ-point phonons with their ground state, 3 runs (30 atoms, 144 k-points, spin-polarised): 9.2 to 47 min each on 16 vCPUs, summing to 76 min.", "Together these used 22 vCPU-hours."]}}